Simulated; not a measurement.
{"material": "amorphous Ta₅₂Ti₂₁Ge₂₀Nb₇ oxide", "nominal_atomic_percent": {"Ge": 6.07, "Nb": 2.12, "O": 69.65, "Ta": 15.78, "Ti": 6.37}, "how_its_cells_were_made": "The learned potential PET-MAD-S 1.6 cooled 6 melts of about 100 atoms (starting temperature 3800 to 4400 K) at 85 to 96 K/ps, with its pressure corrected to DFT's, to 45% of their starting temperature, and then to 300 K in a few ps. VASP, in r²SCAN+rVV10 without spin, then relaxed each glass's atoms and volume at 0 K. Springs kept the hot anions from pairing. So fast a quench leaves more disorder than a real glass has, and the composition may really crystallise or unmix.", "cell": "Number 5 of 6. One cell's values scatter about the glass's.", "atoms_in_the_cell": {"Ge": 6, "Nb": 2, "O": 71, "Ta": 16, "Ti": 7}, "structure": {"method": "A learned potential's quench, last relaxed in r²SCAN+rVV10 by our DFT code.", "cubic_cell_side_angstrom": 11.137, "positions_angstrom": {"Ge": [[9.07, 9.94, 4.34], [2.2, 5.53, 0.12], [3.25, 4.03, 5.84], [3.73, 9.05, 6.29], [5.8, 9.28, 10.7], [2.59, 8.6, 10.35]], "Nb": [[4.01, 2.42, 2.16], [5.43, 4.55, 10.27]], "O": [[10.46, 10.98, 10.98], [2.63, 4.21, 7.47], [10.67, 6.32, 2.13], [1.03, 0.32, 2.13], [8.49, 8.28, 4.42], [1.95, 8.83, 8.77], [0.17, 2.38, 0.92], [8.35, 6.56, 2.04], [10.22, 9.48, 8.55], [4.83, 8.18, 7.35], [9.31, 5.31, 6.95], [3.48, 10.74, 6.67], [4.95, 10.76, 11.12], [5.11, 2.69, 0.49], [6.46, 5.14, 0.59], [4.77, 3.85, 3.04], [7.91, 0.05, 3.81], [7.86, 2.68, 7.29], [3.02, 9.3, 2.22], [10.79, 9.94, 4.06], [0.57, 10.38, 6.78], [4.54, 9.02, 4.75], [4.82, 4.81, 5.66], [7.08, 1.36, 1.88], [1.73, 7.18, 10.94], [7.29, 7.16, 6.57], [4.29, 8.37, 10.23], [8.46, 3.67, 2.25], [3.46, 2.34, 5.42], [3.9, 5.35, 11.11], [5.74, 6.24, 3.21], [0.03, 6.91, 8.54], [8.82, 9.43, 2.24], [6.32, 8.06, 0.7], [3.17, 1.02, 9.12], [10.44, 5.95, 4.56], [1.41, 7.64, 3.72], [5.52, 5.91, 8.93], [8.71, 0.32, 8.74], [7.55, 10.33, 0.05], [5.86, 9.88, 2.49], [10.41, 3.84, 8.51], [2.42, 10.57, 4.32], [10.34, 1.67, 6.93], [0.78, 1.85, 9.74], [11.1, 4.05, 3.09], [6.76, 8.97, 9.21], [8.93, 10.44, 6.04], [1.73, 1.82, 7.27], [9.02, 2.33, 10.38], [4.39, 0.87, 3.03], [0.93, 1.56, 4.72], [6.78, 2.99, 4.38], [1.51, 4.22, 10.24], [10.04, 5.07, 10.69], [8.14, 6.65, 8.96], [2.01, 5.43, 1.87], [10.32, 7.86, 6.34], [6.14, 1.14, 9.26], [9.31, 3.3, 4.82], [2.28, 2.8, 2.63], [2.15, 4.94, 4.78], [7.94, 5.5, 4.41], [9.84, 1.49, 3.0], [2.17, 8.18, 6.28], [2.93, 1.48, 0.51], [9.44, 8.25, 10.82], [1.97, 10.12, 10.99], [0.25, 8.86, 1.63], [4.15, 3.22, 9.39], [6.93, 3.65, 9.54]], "Ta": [[1.29, 9.5, 3.18], [9.78, 5.79, 8.88], [0.48, 2.13, 3.06], [1.1, 5.8, 3.47], [4.57, 1.31, 10.32], [9.47, 3.29, 6.67], [9.33, 5.09, 3.09], [6.36, 7.4, 8.17], [2.32, 2.78, 8.76], [9.77, 7.98, 1.46], [9.17, 10.1, 10.05], [1.19, 0.62, 0.24], [10.61, 3.24, 10.49], [8.04, 2.08, 3.33], [8.93, 6.86, 5.6], [0.68, 8.56, 7.42]], "Ti": [[7.67, 2.06, 9.06], [5.92, 4.67, 4.23], [2.38, 0.88, 5.85], [4.18, 10.1, 3.33], [6.52, 6.57, 1.66], [7.31, 10.65, 1.94], [10.03, 11.04, 7.27]]}}, "density": {"method": "The volume that VASP's r²SCAN+rVV10 gave after the learned potential's quench.", "known_error": "It was 4% from the measured density (root mean square) in 45 oxide glasses and dense films.", "g_per_cm3": 6.0}, "thermal_conductivity": {"method": "Calculated by the harmonic theory of Allen and Feldman, in r²SCAN+rVV10 without spin, by our plane-wave PAW DFT code. That relaxed the cell's atoms again at its volume, to 0.003 eV/Å, and found its force constants by perturbation theory, at 500 eV and Γ. They were interpolated to 4×4×4 wavevectors, with the long-ranged forces of the Born charges. A mode's diffusivity sums its couplings to the others by the heat flux, and we gave that sum's delta function a Gaussian's standard deviation of 1.1 meV, which is four spacings of the lower half of the modes. The modes have Bose–Einstein statistics, and the structure is frozen at every temperature. Anharmonicity, the long free paths of sound waves, any electrons' heat and a film's interfaces are left out.", "known_error": "It usually reads low, and it failed its check on films. For about 55 bulk oxide glasses at room temperature, it gave a median 0.8 of the measured value, and 0.65 to 1.1 for eight in ten. About a quarter of those were measured as diffusivities, which we multiplied by our own heat capacities. For 19 oxide and nitride films the median was 0.8 too, but that range was 0.5 to 1.6, and it predicted the changes between one laboratory's films no better than assuming none. In–Zn and In–Ga–Zn oxides read 0.45 to 0.75, and no oxide of Hf or Zr could be checked. Other temperatures are nearly unchecked, and the cold values can be much lower still, as Si₃N₄'s was at 100 K.", "at_300_k_w_per_m_k": 0.685, "along_x_y_and_z_at_300_k_w_per_m_k": [0.683, 0.706, 0.666], "by_temperature_w_per_m_k": {"100 K": 0.353, "150 K": 0.477, "200 K": 0.566, "250 K": 0.634, "300 K": 0.685, "400 K": 0.754, "500 K": 0.796, "600 K": 0.822}}, "dielectric_response": {"method": "Perturbation theory in r²SCAN+rVV10 by our DFT code, on a shifted 2×2×2 mesh, with the ions' part from the harmonic modes at Γ. One soft mode can dominate that part in a cell.", "known_error": "These weren't themselves checked against measurements. In 356 oxide cells both constants were a median 2% above those of a method in VASP, whose static constant erred by about 25% against measured oxides. That one was 1.6 to 1.8 times too high for five of nine films with much La or Zr, and only 0.4 to 0.6 of the four highest measured constants, those of Nb₂O₅, SrTa₂O₆, LaLuO₃ and a bismuth borate.", "electronic_dielectric_constant": 4.19, "static_dielectric_constant": 16.8, "mean_born_charges_e": {"Ge": 4.3, "Nb": 6.37, "O": -2.39, "Ta": 6.07, "Ti": 4.89}}, "run_times": ["r²SCAN+rVV10 relaxation, perturbation theory with a field and Allen–Feldman sums in our DFT code (102 atoms): 642 s on 16 vCPUs (AMD EPYC)."]}